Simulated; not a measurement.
{"formula": "Mg2Zr", "space_group": "Cmcm", "property": "plasma frequency and Fermi velocity", "method": {"name": "r²SCAN", "program": "The DFT code and BoltzTraP2 26.3.1", "known_error": "In our tests on 28 metals, its plasma frequencies missed the measured ones by 13% in the median and were mostly too high, most of all in the magnets Fe and FeSn, at 1.7 and 2.6 times the measured."}, "notes": ["BoltzTraP2 interpolated the bands from 4830 irreducible k-points. The sums over the Fermi surface are at 300 K, without spin–orbit coupling. The plasma frequency is Drude's, unscreened. All electrons are taken to have one mean free path λ, which isn't calculated. Correlations that make electrons heavier are left out."], "structure": {"cell": {"a": 3.086, "b": 17.322, "c": 5.06}, "sites": [["Mg", "4c", 0, 0.0546, 0.25], ["Mg", "4c", 0, 0.3881, 0.25], ["Zr", "4c", 0, 0.7263, 0.25]], "relaxed_in": "r²SCAN", "starting_structure": "a calculated one from the Alexandria database"}, "values": {"plasma_frequency_eV": 4.22, "rms_fermi_velocity_1e5_m_per_s": 4.78, "resistivity_times_mean_free_path_1e-16_ohm_m2": 14.3, "lowest_plasma_frequency_eV": 3.59, "highest_plasma_frequency_eV": 4.57, "resistivity_times_mean_free_path_along_best_axis_1e-16_ohm_m2": 12.3, "resistivity_times_mean_free_path_along_worst_axis_1e-16_ohm_m2": 19.7}, "ground_state": {"method": "r²SCAN", "program": "dft", "energy_above_hull_meV_per_atom": 71, "magnetic_order": "none"}, "notes_on_the_results": {"notes": ["The plasma frequency is 4.57 eV along c, 4.43 along a and 3.59 along b, with a root mean square of 4.22. On their own k-mesh, these sums have 0.67 states per eV and atom at the Fermi level.", "The resistivity times λ is 12.3 × 10⁻¹⁶ Ω m² along c, 12.9 along a and 19.7 along b, with a harmonic mean of 14.3.", "The remaining notes are on the crystal's structure and ground state.", "Another structure of this formula, one from Alexandria in space group C2/m, lies 47 meV per atom below the crystal."]}, "run_times": {"this_property": ["r²SCAN single point with band energies (6 atoms, 360 k-points, bands at 108 k-points): 9 s on 4 vCPUs (AMD EPYC).", "r²SCAN single point with band energies, 9 runs (6 atoms, 360 k-points): from 8 s (bands at 320 k-points) to 20 s (bands at 2,415 k-points) on 16 vCPUs, summing to 1.9 min.", "BoltzTraP2, band interpolation and Boltzmann transport, 4 runs (6 atoms, 5 bands): from 6 s (108 irreducible k-points) to 22 s (1,840 irreducible k-points) on 4 vCPUs (AMD EPYC), summing to 42 s.", "BoltzTraP2, band interpolation and Boltzmann transport (6 atoms, 5 bands, 4,830 irreducible k-points): 68 s on 32 vCPUs (Intel Xeon).", "Together these used 71 vCPU-minutes."]}}